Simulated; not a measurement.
{"formula": "CuAsO2", "space_group": "C2", "property": "piezoelectric response", "method": {"name": "r²SCAN, from the Berry phases and stresses of strained cells, the Born charges and the vibrations at Γ, at 0 K", "program": "dft", "known_error": "In our tests of r²SCAN on three crystals like wurtzite, d₃₃ was 2 to 20% from the measured one, and a soft crystal's coefficients, or those whose electrons' and atoms' parts largely cancel, can be much further off."}, "notes": ["The coefficients are the independent ones of one domain, in Voigt's notation, with x along a and y in the plane of a and b. e is for a held strain, and d for a free crystal. Both change sign in the inverted crystal.", "The remaining notes are on the crystal's structure and ground state.", "r²SCAN binds monovalent Cu in oxides too weakly against divalent Cu and the metal, by about 0.1 eV for each Cu atom in our test against measurement. So it makes Cu₂O unstable against CuO and Cu, though the real one is stable.", "r²SCAN puts Cu's and Ag's filled d levels too high, so such a compound's gap is typically 0.8 to 1.5 eV too narrow, and can close."], "values": {"largest_longitudinal_e_C_per_m2": 0.69, "largest_longitudinal_d_pC_per_N": 8.2, "largest_shear_d_pC_per_N": 7.3, "size_of_hydrostatic_d_pC_per_N": 13.5, "largest_longitudinal_g_mV_m_per_N": 95.0, "largest_thickness_coupling_k2_percent": 7.8, "largest_shear_thickness_coupling_k2_percent": 2.5, "largest_clamped_film_e31f_C_per_m2": 0.4, "largest_harvesting_figure_GPa": 2.2, "e_C_per_m2": {"e14": 0.0, "e16": -0.02, "e21": 0.54, "e22": 0.69, "e23": 0.32, "e25": 0.06, "e34": -0.03, "e36": -0.03}, "d_pC_per_N": {"d14": -0.2, "d16": -0.6, "d21": 6.1, "d22": 8.2, "d23": -0.8, "d25": 2.6, "d34": -1.1, "d36": -1.2}, "elastic_constants_GPa": {"C11": 65.1, "C12": 20.8, "C13": 31.7, "C22": 72.4, "C23": 31.4, "C33": 119, "C44": 36.0, "C55": 28.0, "C66": 34.3, "C15": 0.3, "C25": -2.6, "C35": -11.7, "C46": -8.9}}, "structure": {"cell": {"a": 8.594, "b": 4.775, "c": 6.131, "beta": 111.03}, "sites": [["Cu", "4c", 0.1318, 0, 0.3233], ["As", "4c", 0.1462, 0.9941, 0.8204], ["O", "4c", 0.2426, 0.3825, 0.3442], ["O", "4c", 0.2411, 0.3423, 0.8921]], "relaxed_in": "r²SCAN", "starting_structure": "a calculated one from the Alexandria database"}, "ground_state": {"method": "r²SCAN", "program": "dft", "energy_above_hull_meV_per_atom": 73, "magnetic_order": "none"}, "notes_on_the_results": {"notes": ["The longitudinal e is largest in size along b, at +0.69 C/m². Of that, −0.69 comes from the electrons with the atoms held, and +1.38 from the atoms' shifts.", "A plate's most nearly longitudinal thickness vibration has a coupling k² of up to 7.8%, with the plate's normal along b. Along it, the static permittivity with the cell held is 8.8, and the stiffness against stretching is 72 GPa. A shear thickness vibration's k² is up to 2.5%, with the normal along (x, y, z) = (−0.22, 0.87, 0.43). Its motion is along (x, y, z) = (0.35, 0.67, −0.66), with an e of 0.25 C/m² in size and a stiffness at zero field of 31.9 GPa. The static permittivity along that normal is 8.5.", "In a film that its substrate holds in the plane, the transverse coefficient e₃₁,f, which is the charge on its faces for a stretch in the plane, is up to 0.40 C/m² in size, with the film's normal along (x, y, z) = (−0.54, 0.75, 0.38). With that normal, e₃₁,f is +0.40 C/m² for a stretch along (x, y, z) = (0.78, 0.62, −0.11), against +0.21 for one across that. Of the +0.40, −0.29 comes from the electrons with the atoms held, and +0.69 from the atoms' shifts. The harvesting figure e₃₁,f²/ε is up to 2.2 GPa, with the normal along (x, y, z) = (−0.57, 0.73, 0.39), where the film's relative permittivity is 8.3.", "In size, the largest longitudinal d is 8.2 pC/N, along b. The largest voltage coefficient g of a plate with electrodes on its faces, which is d over the free crystal's permittivity, both along its normal, is 95.0 mV m/N, along b. The largest shear coefficient of any cut is 7.3 pC/N in size, with the field along b, and the shear in the plane normal to the field. The hydrostatic coefficient, which is the polarisation that an equal pressure on all sides gives, is 13.5 pC/N in size. For a field along the polar axis, in whichever sense gives the larger result, the least of the three principal strain coefficients is −1.0 pC/N."]}, "run_times": {"this_property": ["r²SCAN DFPT Γ-point phonons, permittivity and Born charges with their ground state (8 atoms, 144 k-points, further k-points of its own for the field's response): 47 s on 16 vCPUs (Intel Xeon).", "r²SCAN single point with Berry-phase polarisation, 9 runs (8 atoms, 144 k-points): 8 to 15 s each on 4 vCPUs, summing to 97 s.", "Together these used 19 vCPU-minutes."]}}